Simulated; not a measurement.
{"formula": "Tl3In2GaI6", "space_group": "C2/m", "property": "orbital make-up of the electronic states", "method": {"name": "r²SCAN+rVV10, with Löwdin's projections of the states", "program": "our DFT code", "known_error": "In our tests on 61 crystals, our DFT code and VASP agreed within 0.05 eV on a centre and 1 point on a share nine times in ten, but another choice of orbitals often changes a share by 10 to 60% of itself, and typically moves a centre by 0.1 eV, or by 0.3 for an early metal's d and 0.7 for a metal's p."}, "notes": ["Our DFT code projects the states on free atoms' orbitals, made orthogonal by Löwdin's method, and our own script averages over energy, so counts and shares are approximate.", "A shell's centre is the mean energy of the middle 80% of its filled states, over all its element's atoms, and its marks are the means around their 10% and 90% points. Its count includes its share of the bonds, so a formally empty shell has one too.", "Energies are from the valence-band top, and states are counted down to −17 eV. A shell may have gaps between its marks, so its centre is a mean and needn't be a level. Weight in a distant band can pull a mark far out, and the centre too.", "The shares of the highest filled and the lowest empty state are means over any states that are degenerate with them. Those within 0.3 eV can differ, since a flatter band nearby can outweigh that state.", "The rest of the states lies in shells that aren't named, such as most elements' outer s, or in no orbital, as between the atoms.", "These states are calculated without spin–orbit coupling, which would split I 5p, In 5p and Tl 6p.", "The remaining notes are on the crystal's structure and ground state.", "Without spin–orbit coupling, the gap in r²SCAN+rVV10 of a halide of Tl or Pb is typically about 10% too narrow.", "With spin–orbit coupling a gap in r²SCAN+rVV10 is usually too narrow, so it needn't be nearer the real one than the gap without."], "structure": {"cell": {"a": 21.128, "b": 4.839, "c": 9.721, "beta": 103.22}, "sites": [["Tl", "2a", 0, 0, 0], ["Tl", "4i", 0.3305, 0, 0.6622], ["In", "4i", 0.3359, 0, 0.1667], ["Ga", "2c", 0, 0, 0.5], ["I", "4i", 0.1593, 0, 0.5844], ["I", "4i", 0.1676, 0, 0.0847], ["I", "4i", 0.4981, 0, 0.736]], "relaxed_in": "r²SCAN+rVV10", "starting_structure": "a calculated one from the Alexandria database"}, "values": {"filled_shells": {"Tl 6s": {"electrons_per_atom": 2.0, "centre_eV": -4.82, "lower_mark_eV": -5.8, "upper_mark_eV": -1.3}, "Tl 6p": {"electrons_per_atom": 1.0, "centre_eV": null, "lower_mark_eV": null, "upper_mark_eV": -1.2}, "In 5s": {"electrons_per_atom": 1.9, "centre_eV": -3.02, "lower_mark_eV": -4.9, "upper_mark_eV": -0.5}, "In 5p": {"electrons_per_atom": 1.0, "centre_eV": null, "lower_mark_eV": null, "upper_mark_eV": -1.8}, "Ga 4s": {"electrons_per_atom": 2.0, "centre_eV": -3.94, "lower_mark_eV": -5.5, "upper_mark_eV": -0.9}, "Ga 4p": {"electrons_per_atom": 1.0, "centre_eV": null, "lower_mark_eV": null, "upper_mark_eV": -1.9}, "I 5p": {"electrons_per_atom": 5.2, "centre_eV": -2.44, "lower_mark_eV": -4.5, "upper_mark_eV": -1.1}}, "shares_within_0.3_eV_of_the_valence_band_top_percent": {"I 5p": 53, "In 5s": 29, "Tl 6s": 11, "Tl 6p": 3, "Ga 4s": 2, "In 5p": 1, "the rest": 1}, "shares_within_0.3_eV_of_the_conduction_band_bottom_percent": {"Tl 6p": 41, "In 5p": 25, "Ga 4p": 14, "I 5p": 3, "the rest": 16}, "shares_of_the_highest_filled_state_percent": {"I 5p": 55, "In 5s": 28, "Tl 6s": 12, "Ga 4s": 2, "the rest": 1}, "shares_of_the_lowest_empty_state_percent": {"Tl 6p": 43, "In 5p": 26, "Ga 4p": 12, "the rest": 18}}, "ground_state": {"method": "r²SCAN+rVV10", "program": "our DFT code", "energy_above_hull_meV_per_atom": 64, "magnetic_order": "none"}, "notes_on_the_results": {"notes": ["Part of Tl 6p lies far down, among the s bands, which pull its lower mark down to −12.7 eV, and can pull its centre too, which comes out at −4.04 eV, so neither is given as a value.", "Part of In 5p lies far down, among the s bands, which pull its lower mark down to −12.7 eV, and can pull its centre too, which comes out at −4.05 eV, so neither is given as a value.", "Part of Ga 4p lies far down, among the s bands, which pull its lower mark down to −12.7 eV, and can pull its centre too, which comes out at −3.90 eV, so neither is given as a value."]}, "run_times": {"this_property": ["Our DFT code, r²SCAN+rVV10 single point with density of states (12 atoms, 108 k-points, 864-point k-mesh for the density of states): 90 s on 16 vCPUs (Intel Xeon)."]}}